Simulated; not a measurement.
{"formula": "Sc6C2AsSe3", "space_group": "C2/m", "property": "electric field gradients and quadrupole couplings", "method": {"name": "r²SCAN", "program": "dft", "known_error": "In our tests on 74 crystals, 83 quadrupole couplings of various elements lay typically 10% from the measured ones, and within 25% four times in five, though small ones can be far off."}, "notes": ["The gradients are for atoms at rest. Vzz is the tensor's principal value of largest size. A coupling is the size of eQVzz/h, for the isotope's tabulated quadrupole moment Q (Stone, IAEA, INDC(NDS)-0833, 2021). A site's number counts its element's sites in the structure's order."], "caution": "Some of these results are doubtful; see the notes after them.", "values": {"sites": {"Sc1": {"Vzz_1e21_V_per_m2": 0.46, "asymmetry": 0.44, "isotope": "45Sc", "quadrupole_coupling_size_MHz": 2.47, "highest_NQR_line_MHz": 0.519}, "Sc2": {"Vzz_1e21_V_per_m2": 0.96, "asymmetry": 0.73, "isotope": "45Sc", "quadrupole_coupling_size_MHz": 5.11, "highest_NQR_line_MHz": 1.03}, "Sc3": {"Vzz_1e21_V_per_m2": -0.63, "asymmetry": 0.55, "isotope": "45Sc", "quadrupole_coupling_size_MHz": 3.33, "highest_NQR_line_MHz": 0.69}, "C": {"Vzz_1e21_V_per_m2": -0.54, "asymmetry": 0.01}, "As": {"Vzz_1e21_V_per_m2": -1.15, "asymmetry": 0.45, "Vzz_axis": "along b", "isotope": "75As", "quadrupole_coupling_size_MHz": 8.63, "highest_NQR_line_MHz": 4.46}, "Se1": {"Vzz_1e21_V_per_m2": 5.1, "asymmetry": 0.32}, "Se2": {"Vzz_1e21_V_per_m2": 4.02, "asymmetry": 0.08}}}, "structure": {"cell": {"a": 16.221, "b": 3.622, "c": 7.508, "beta": 104.86}, "sites": [["Sc", "4i", 0.1711, 0, 0.1296], ["Sc", "4i", 0.1809, 0, 0.5585], ["Sc", "4i", 0.4761, 0, 0.7403], ["C", "4i", 0.3291, 0, 0.6602], ["As", "2a", 0, 0, 0], ["Se", "2c", 0, 0, 0.5], ["Se", "4i", 0.338, 0, 0.1676]], "relaxed_in": "r²SCAN", "starting_structure": "a calculated one from the Alexandria database"}, "ground_state": {"method": "r²SCAN", "program": "dft", "energy_above_hull_meV_per_atom": 22, "magnetic_order": "none"}, "notes_on_the_results": {"notes": ["By Löwdin's projections, As's p orbital along the axis of Vzz holds 1.38 electrons, and the two across it 1.39 each on average. These counts move charge from anions to cations, so they compare only between sites with like neighbours, and to about 0.03 electron. In our tests an imbalance of under 0.2 electron followed the gradient poorly.", "At Sc1, Sc2, Sc3, C, Se1 and Se2, a coarser mesh of k-points may change the gradient by up to a quarter, or by 0.04 × 10²¹ V/m² where it is small."]}, "run_times": {"this_property": ["r²SCAN single point with electric field gradients, 2 runs (12 atoms): 15 s (450 k-points) and 19 s (972 k-points) on 16 vCPUs (AMD EPYC).", "r²SCAN single point (12 atoms, 450 k-points): 18 s on 16 vCPUs (AMD EPYC).", "Together these used 14 vCPU-minutes."]}}